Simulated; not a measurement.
{"series": "Guests put into the same voids of amorphous Mo₂C, in which only the guest changes", "guest": "Al", "host": "amorphous Mo₂C", "what": "One extra Al atom, put in turn into each cell's roomiest void and the roomiest that lies 4.5 Å or more from that, and the lowest way that was found out of the place in which it comes to rest. That can be the site of a host atom, which it has pushed away. These are single hops, often uphill or with neighbours moving too, and not a path across the film.", "method": "Plane-wave PAW DFT in our DFT code, in neutral cells at the host's own lattice, with a Gaussian smearing of 0.1 eV and no vibrational terms. r²SCAN relaxed the atoms to about 0.025 eV/Å, and ran climbing-image elastic bands to 0.06, at the one k-point (¼, ¼, ¼) and without the program's default test that a top has only one unstable direction. Its energies are single points with a search for lower electronic states, on a shifted 2×2×2 mesh, with a smooth cutoff centred on 510 eV, and are extrapolated to no smearing. PBEsol and RPBE have the same structures, scaled to the host's volume in that functional, with no relaxation or search of their own, so a very low barrier can come out negative. They start from r²SCAN's state, or for a foreign guest from V to Ni afresh, with a moment on it.", "search": "The learned potential PET-MAD-S 1.6 let the guest fall, up to six times, to any lower state that it found within 2 Å or behind a barrier under 0.3 eV. It then pulled it in up to 16 directions until it rested in a well 2 Å or more away, and relaxed up to six of those paths. r²SCAN ran up to four of the lowest. From r²SCAN's start, another learned potential then made bands to up to 32 points around the guest, and r²SCAN ran up to three of the lowest. Where r²SCAN met a lower start, both searches proposed again from there, for up to six rounds in all. r²SCAN's lowest band from the last start that moves the guest 1.8 Å or more is given, with any that ends in a well preferred. In 2 of the voids a like guest's result pointed to a much lower path or site, so its path, or its whole structure with this guest in its place, was tried too, with more rounds from any lower start. ", "definitions": "The solution energy is the cell's with the guest, less the host's and that of an atom of the guest's element. Where the host relaxed to a lower state once the guest was taken out, that state is the reference (host_settled_by_eV). The barrier is the path's top over its start, and the top over the element is the sum of those two. Any settling of the glass along the path counts in its top and end. An element's reference is its crystal, relaxed in each functional: face-centred cubic Al. A rate is (kT/h) exp(−barrier/kT), with that prefactor assumed, for a guest that is already at the start. It ignores the hop back, and so is no rate of diffusion. Neighbours lie within 0.45 Å of the sum of the two covalent radii. Charges and volumes are Bader's, and are null where the program warned of unstable basins at or beside the guest, and for Be, whose charges proved erratic. Moments are Hirshfeld's, and in a host that is otherwise no magnet a small one on the cell alone may be an artefact. atoms_near lists those within 3.6 Å of the guest, by their x, y and z from it in Å. band is at the one k-point, and gives each image's distance of the guest from its start in Å, and its energy in eV. Of the other bands, an unfinished one was usually stopped as too high, so its top is no saddle, and one to no well ends under 0.05 eV below its top. band's_warnings are the program's own codes. estimated_change_at_a_relaxed_volume_eV comes from the pressures and the bulk modulus, and isn't included in any value.", "lab_check": "This missed its check. It rests on three loose measurements of Cu's activation energy, with a mark of 25% on average. The last probably includes the energy of solution, and our mean top over the element is 58% under it. We found no value that we could use for amorphous Ta–N, Ta–Si–N, Ti–Si–N, W–N or a carbide. In 32 scored cases in metallic glasses the same barrier was on average 53% off, and too low in all. So these single hops' barriers and rates shouldn't be taken for those of long-range diffusion. No solution energy was checked.", "known_errors": "Sites differ, so in nitrides and carbides a case's mean solution energy has a standard error of about 0.24 eV (34% of its typical size), and its mean barrier one of 0.23 eV (18%). In other hosts those are 0.16 eV (26%) and 0.18 eV (16%). A missed path leaves a barrier too high, and a missed site leaves a solution energy too high and usually its barrier too low. A settling of the glass that no run exposed counts as binding, and leaves a solution energy too low. The later rounds of the search lowered the first round's top by over 0.1 eV in 161 of 791 voids. In 5% of hops the motion across the top is chiefly the host's, so the barrier of the guest's own step may differ. In 15 cases, a search twice as hard from another seed moved 90 solution energies by a mean of 0.24 eV (31% of their mean size): 22 down and 14 up by over 0.1 eV, and at worst by 2.0. It moved 88 barriers by a mean of 0.29 eV (22% of their mean size): 22 down and 24 up by over 0.1 eV, and at worst by 2.5. It moved those 15 cases' mean barriers by a mean of 0.16 eV (12% of their mean size). Going from the one k-point to the mesh moved 1309 barriers of voids and vacancies by a mean of 0.05 eV (5% of their mean size), and a 3×3×3 mesh then moved 16 voids' barriers by a mean of 0.02 eV (1% of their mean size). VASP's r²SCAN, on the same structures, differed from 23 barriers by a mean of 0.005 eV (0.5% of their mean size). The test of a top's order left 13 voids' barriers unchanged, 12 of them in metallic glasses. Three more, in trial cells of nitrides, gave no comparison, as the repeat found a lower start. No larger cell was tried.", "the_host": {"cells": "3 periodic cells with no surface, chosen from four or five for a low energy and no strong Bragg peak, though so small a cell can be partly ordered or demixed. Learned potentials quenched them from the melt (NEP89, under 1 GPa, at about 40 and 200 K/ps). The learned PET-MAD-S 1.6 annealed each briefly and kept whichever of 470 or more local disturbances, swaps of unlike atoms among them, lowered it, and r²SCAN relaxed it to about zero stress. Such a glass can still settle further, and a deposited film can be more porous, less pure or crystalline.", "atoms_in_a_cell": {"C": 36, "Mo": 72}, "in_r²SCAN_without_spin": {"density_g_cm3": 9.02, "one_cell's_rough_bulk_modulus_GPa": 280, "states_at_the_Fermi_level_per_eV_and_atom": 0.53, "mean_Bader_charges_e": {"C": -1.48, "Mo": 0.74}}}, "over_the_voids": {"solution_energy_eV": {"count": 6, "r²SCAN's_range": [0.04, 2.02], "r²SCAN's_standard_error": 0.31, "methods'_agreement_beyond_0.05_eV": {"on_each_member's_sign": {"agree": 5, "disagree": 0, "too_close_to_tell": 1}, "on_each_pair's_order": {"agree": 13, "disagree": 0, "too_close_to_tell": 2}}}, "barrier_eV": {"count": 6, "r²SCAN's_range": [0.6, 2.8], "r²SCAN's_standard_error": 0.34, "methods'_agreement_beyond_0.05_eV": {"on_each_member's_sign": {"agree": 6, "disagree": 0}, "on_each_pair's_order": {"agree": 13, "disagree": 1, "too_close_to_tell": 1}}}, "top_over_the_element_eV": {"count": 6, "r²SCAN's_range": [1.66, 2.84], "r²SCAN's_standard_error": 0.17, "methods'_agreement_beyond_0.05_eV": {"on_each_member's_sign": {"agree": 6, "disagree": 0}, "on_each_pair's_order": {"agree": 14, "disagree": 1}}}}, "voids": [{"cell": 1, "doubts": ["Some of these results are doubtful; see the notes after them."], "barrier_eV": {"PBEsol": 1.84, "RPBE": 1.74}, "end_over_start_eV": {"PBEsol": 1.98}, "log10_of_the_hop's_rate_per_s": {"100 °C": {"r²SCAN": -12.5, "PBEsol": -11.9, "RPBE": -10.6, "spread": 1.9}, "400 °C": {"r²SCAN": -0.9, "PBEsol": -0.6, "RPBE": 0.1, "spread": 1.0}}, "in_r²SCAN": {"start's_distance_from_the_void_Å": 1.5, "at_the_start": {"neighbours": {"C": {"count": 1, "shortest_Å": 2.39, "mean_Å": 2.39}, "Mo": {"count": 8, "shortest_Å": 2.47, "mean_Å": 2.63}}, "charge_e": 1.29, "volume_Å³": 8.2, "moment_μB": 0.0}, "host_atoms_displaced_over_1_Å_at_the_start": {"C": 2, "Mo": 1}, "rise_in_the_cell's_pressure_on_insertion_GPa": 3.73, "estimated_change_at_a_relaxed_volume_eV": {"solution_energy": -0.21, "barrier": -0.09}, "at_the_top": {"neighbours": {"Mo": {"count": 8, "shortest_Å": 2.38, "mean_Å": 2.78}}, "charge_e": 1.34, "volume_Å³": 9.2, "moment_μB": 0.0}, "moving_most_across_the_top": "the guest", "at_the_end": {"neighbours": {"C": {"count": 1, "shortest_Å": 2.28, "mean_Å": 2.28}, "Mo": {"count": 9, "shortest_Å": 2.42, "mean_Å": 2.74}}, "charge_e": 1.5, "volume_Å³": 7.6, "moment_μB": 0.0}, "jump_Å": 2.28, "neighbours_left_behind": 5, "other_atoms_that_moved_over_1_Å": ["C 1.5"], "band": [[0.0, 0.0], [0.1, 0.18], [0.1, 0.69], [0.1, 0.7], [0.3, 0.96], [0.9, 1.66], [1.4, 1.98], [1.9, 1.9], [2.1, 1.87], [2.2, 1.81], [2.3, 1.8]], "other_bands'_tops_eV": ["3.11 (unfinished)", "3.56 (unfinished)", "3.67 (unfinished)", "3.89 (unfinished)", "5.50 (unfinished)", "4.09 (unfinished)"], "moved_with_spin": false, "rise_in_the_cell's_pressure_from_start_to_top_GPa": 0.74}, "notes_on_the_results": {"doubts": ["The end lies under 0.05 eV below the top, on the band or in the single points, so the guest may fall straight back."]}}, {"cell": 1, "solution_energy_eV": {"r²SCAN": 0.04, "PBEsol": 0.1, "RPBE": 0.12}, "barrier_eV": {"r²SCAN": 2.8, "PBEsol": 2.83, "RPBE": 2.65}, "top_over_the_element_eV": {"r²SCAN": 2.84, "PBEsol": 2.93, "RPBE": 2.77}, "end_over_start_eV": {"PBEsol": 2.0, "RPBE": 1.85}, "log10_of_the_hop's_rate_per_s": {"100 °C": {"r²SCAN": -24.9, "PBEsol": -25.3, "RPBE": -22.8, "spread": 2.5}, "400 °C": {"r²SCAN": -7.8, "PBEsol": -8.0, "RPBE": -6.7, "spread": 1.3}}, "in_r²SCAN": {"start's_distance_from_the_void_Å": 0.5, "at_the_start": {"neighbours": {"C": {"count": 1, "shortest_Å": 2.03, "mean_Å": 2.03}, "Mo": {"count": 9, "shortest_Å": 2.6, "mean_Å": 2.72}}, "charge_e": 1.52, "volume_Å³": 7.2, "moment_μB": 0.0}, "host_atoms_displaced_over_1_Å_at_the_start": {"C": 1}, "rise_in_the_cell's_pressure_on_insertion_GPa": 2.76, "estimated_change_at_a_relaxed_volume_eV": {"solution_energy": -0.11, "barrier": -0.1}, "at_the_top": {"neighbours": {"C": {"count": 3, "shortest_Å": 2.1, "mean_Å": 2.26}, "Mo": {"count": 8, "shortest_Å": 2.69, "mean_Å": 2.83}}, "charge_e": 1.84, "volume_Å³": 6.6, "moment_μB": 0.0}, "moving_most_across_the_top": "Mo, 2.7 Å from the guest", "at_the_end": {"neighbours": {"C": {"count": 3, "shortest_Å": 2.03, "mean_Å": 2.16}, "Mo": {"count": 8, "shortest_Å": 2.71, "mean_Å": 2.9}}, "charge_e": 2.02, "volume_Å³": 6.0, "moment_μB": 0.0}, "jump_Å": 2.06, "neighbours_left_behind": 5, "other_atoms_that_moved_over_1_Å": ["Mo 2.5", "Mo 2.3", "Mo 1.9", "C 1.2"], "band": [[0.0, 0.0], [0.2, 0.32], [0.5, 1.02], [0.6, 1.18], [0.6, 1.46], [1.1, 2.46], [1.6, 2.77], [1.8, 2.53], [2.0, 1.94], [2.0, 1.6], [2.1, 1.74]], "band's_warnings": ["neb_end_point"], "other_bands'_tops_eV": ["2.77", "3.44", "3.47", "3.47", "3.52", "2.80 (to no well)", "3.67 (unfinished)"], "moved_with_spin": false, "rise_in_the_cell's_pressure_from_start_to_top_GPa": 1.04}}, {"cell": 2, "took_the_site_of_a_host_atom": "C", "solution_energy_eV": {"r²SCAN": 0.83, "PBEsol": 0.66, "RPBE": 0.81}, "barrier_eV": {"r²SCAN": 0.83, "PBEsol": 0.94, "RPBE": 0.82}, "top_over_the_element_eV": {"r²SCAN": 1.66, "PBEsol": 1.6, "RPBE": 1.63}, "end_over_start_eV": {"r²SCAN": 0.59, "PBEsol": 0.74, "RPBE": 0.66}, "log10_of_the_hop's_rate_per_s": {"100 °C": {"r²SCAN": 1.7, "PBEsol": 0.1, "RPBE": 1.9, "spread": 1.8}, "400 °C": {"r²SCAN": 7.0, "PBEsol": 6.1, "RPBE": 7.0, "spread": 0.9}}, "in_r²SCAN": {"start's_distance_from_the_void_Å": 1.0, "at_the_start": {"neighbours": {"C": {"count": 1, "shortest_Å": 2.23, "mean_Å": 2.23}, "Mo": {"count": 9, "shortest_Å": 2.42, "mean_Å": 2.66}}, "charge_e": 1.82, "volume_Å³": 5.5, "moment_μB": 0.0, "atoms_near": "C 0.85 2.04 0.32; Mo 1.36 -1.70 -1.07; Mo -1.24 2.00 -0.67; C -1.35 -1.26 1.65; Mo -1.13 -0.60 -2.14; Mo 2.42 0.54 0.64; Mo 0.66 -1.76 1.74; Mo -0.76 0.72 2.34; C 1.29 0.15 2.44; Mo -2.81 -0.28 0.52; Mo 1.43 2.06 -1.64; Mo -1.27 -2.76 -0.15; C -2.17 1.92 1.19; C -2.80 -1.42 -1.28; C -2.30 1.23 -2.39"}, "host_atoms_displaced_over_1_Å_at_the_start": {"C": 1}, "rise_in_the_cell's_pressure_on_insertion_GPa": 2.13, "estimated_change_at_a_relaxed_volume_eV": {"solution_energy": -0.06, "barrier": -0.06}, "at_the_top": {"neighbours": {"C": {"count": 1, "shortest_Å": 2.17, "mean_Å": 2.17}, "Mo": {"count": 6, "shortest_Å": 2.37, "mean_Å": 2.5}}, "charge_e": 1.76, "volume_Å³": 6.1, "moment_μB": 0.0}, "moving_most_across_the_top": "the guest", "at_the_end": {"neighbours": {"C": {"count": 2, "shortest_Å": 2.1, "mean_Å": 2.19}, "Mo": {"count": 8, "shortest_Å": 2.41, "mean_Å": 2.63}}, "charge_e": 1.81, "volume_Å³": 5.7, "moment_μB": 0.0}, "jump_Å": 2.22, "neighbours_left_behind": 5, "other_atoms_that_moved_over_1_Å": [], "band": [[0.0, 0.0], [0.3, 0.14], [0.8, 0.71], [1.4, 0.9], [1.7, 0.84], [2.0, 0.65], [2.2, 0.56]], "other_bands'_tops_eV": ["0.90", "0.90", "1.63 (unfinished)", "2.11 (unfinished)"], "moved_with_spin": false, "rise_in_the_cell's_pressure_from_start_to_top_GPa": 0.85}}, {"cell": 2, "solution_energy_eV": {"r²SCAN": 2.02, "PBEsol": 2.1, "RPBE": 1.97}, "barrier_eV": {"r²SCAN": 0.6, "PBEsol": 0.49, "RPBE": 0.58}, "top_over_the_element_eV": {"r²SCAN": 2.62, "PBEsol": 2.58, "RPBE": 2.55}, "end_over_start_eV": {"r²SCAN": -0.08, "PBEsol": -0.22, "RPBE": -0.04}, "log10_of_the_hop's_rate_per_s": {"100 °C": {"r²SCAN": 4.7, "PBEsol": 6.3, "RPBE": 5.1, "spread": 1.6}, "400 °C": {"r²SCAN": 8.6, "PBEsol": 9.5, "RPBE": 8.8, "spread": 0.9}}, "in_r²SCAN": {"start's_distance_from_the_void_Å": 0.5, "at_the_start": {"neighbours": {"C": {"count": 2, "shortest_Å": 1.96, "mean_Å": 2.04}, "Mo": {"count": 7, "shortest_Å": 2.39, "mean_Å": 2.54}}, "charge_e": 1.96, "volume_Å³": 4.9, "moment_μB": 0.0}, "host_atoms_displaced_over_1_Å_at_the_start": {}, "rise_in_the_cell's_pressure_on_insertion_GPa": 3.63, "estimated_change_at_a_relaxed_volume_eV": {"solution_energy": -0.19, "barrier": 0.04}, "at_the_top": {"neighbours": {"C": {"count": 3, "shortest_Å": 2.12, "mean_Å": 2.22}, "Mo": {"count": 6, "shortest_Å": 2.35, "mean_Å": 2.57}}, "charge_e": 2.04, "volume_Å³": 5.1, "moment_μB": 0.0}, "moving_most_across_the_top": "the guest", "at_the_end": {"neighbours": {"C": {"count": 2, "shortest_Å": 2.02, "mean_Å": 2.04}, "Mo": {"count": 9, "shortest_Å": 2.41, "mean_Å": 2.75}}, "charge_e": 2.02, "volume_Å³": 5.2, "moment_μB": 0.0}, "jump_Å": 2.22, "neighbours_left_behind": 4, "other_atoms_that_moved_over_1_Å": [], "band": [[0.0, 0.0], [0.2, 0.1], [0.4, 0.29], [0.7, 0.5], [1.2, 0.68], [1.9, 0.11], [2.2, -0.13], [2.2, 0.09]], "band's_warnings": ["neb_end_point"], "other_bands'_tops_eV": ["0.77", "0.78", "0.82", "0.82 (unfinished)", "0.97 (unfinished)"], "moved_with_spin": false, "rise_in_the_cell's_pressure_from_start_to_top_GPa": -0.35}}, {"cell": 3, "solution_energy_eV": {"r²SCAN": 0.22, "PBEsol": 0.05, "RPBE": 0.31}, "barrier_eV": {"r²SCAN": 1.97, "PBEsol": 1.83, "RPBE": 1.79}, "top_over_the_element_eV": {"r²SCAN": 2.19, "RPBE": 2.1}, "end_over_start_eV": {"r²SCAN": 0.81, "PBEsol": 0.95, "RPBE": 0.72}, "log10_of_the_hop's_rate_per_s": {"100 °C": {"r²SCAN": -13.7, "PBEsol": -11.8, "RPBE": -11.2, "spread": 2.5}, "400 °C": {"r²SCAN": -1.6, "PBEsol": -0.5, "RPBE": -0.2, "spread": 1.4}}, "in_r²SCAN": {"start's_distance_from_the_void_Å": 0.1, "at_the_start": {"neighbours": {"C": {"count": 4, "shortest_Å": 1.98, "mean_Å": 2.08}, "Mo": {"count": 8, "shortest_Å": 2.54, "mean_Å": 2.67}}, "charge_e": 2.23, "volume_Å³": 4.1, "moment_μB": 0.0, "atoms_near": "C -1.17 -0.07 1.60; C 1.08 1.43 1.07; C 1.59 -0.43 -1.29; C -1.12 -1.58 -0.91; Mo -0.39 0.00 -2.51; Mo 1.47 1.89 -0.87; Mo 2.26 -0.90 0.87; Mo -2.57 -0.42 -0.02; Mo -0.68 -2.08 1.43; Mo -1.23 2.01 1.38; Mo 0.75 -2.47 -1.15; Mo 0.60 0.50 2.85; C -0.15 2.02 -2.26; Mo -2.19 1.97 -1.35"}, "host_atoms_displaced_over_1_Å_at_the_start": {}, "rise_in_the_cell's_pressure_on_insertion_GPa": 1.57, "estimated_change_at_a_relaxed_volume_eV": {"solution_energy": -0.03, "barrier": -0.04}, "at_the_top": {"neighbours": {"C": {"count": 2, "shortest_Å": 2.07, "mean_Å": 2.21}, "Mo": {"count": 6, "shortest_Å": 2.42, "mean_Å": 2.6}}, "charge_e": 1.58, "volume_Å³": 7.6, "moment_μB": 0.0}, "moving_most_across_the_top": "the guest", "at_the_end": {"neighbours": {"C": {"count": 2, "shortest_Å": 2.04, "mean_Å": 2.09}, "Mo": {"count": 10, "shortest_Å": 2.44, "mean_Å": 2.76}}, "charge_e": 1.75, "volume_Å³": 6.2, "moment_μB": 0.0}, "jump_Å": 3.49, "neighbours_left_behind": 8, "other_atoms_that_moved_over_1_Å": ["C 1.7", "Mo 1.4", "Mo 1.1"], "band": [[0.0, 0.0], [0.2, 0.43], [0.3, 0.98], [0.0, 0.71], [0.2, 0.86], [0.8, 1.29], [1.9, 1.97], [2.8, 1.48], [3.1, 1.48], [3.5, 1.2], [3.5, 0.83]], "other_bands'_tops_eV": ["2.19", "2.19", "2.36 (unfinished)", "2.45 (unfinished)", "2.84 (unfinished)"], "proposed_paths_that_gave_no_band": 1, "moved_with_spin": false, "rise_in_the_cell's_pressure_from_start_to_top_GPa": 0.65}}, {"cell": 3, "doubts": ["Some of these results are doubtful; see the notes after them."], "solution_energy_eV": {"r²SCAN": 1.49, "PBEsol": 1.49, "RPBE": 1.54}, "barrier_eV": {"r²SCAN": 1.01, "PBEsol": 0.78, "RPBE": 0.86}, "top_over_the_element_eV": {"r²SCAN": 2.51, "PBEsol": 2.28, "RPBE": 2.4}, "end_over_start_eV": {"r²SCAN": -0.45, "PBEsol": -0.44, "RPBE": -0.48}, "log10_of_the_hop's_rate_per_s": {"100 °C": {"r²SCAN": -0.8, "PBEsol": 2.3, "RPBE": 1.3, "spread": 3.1}, "400 °C": {"r²SCAN": 5.6, "PBEsol": 7.3, "RPBE": 6.7, "spread": 1.7}}, "in_r²SCAN": {"start's_distance_from_the_void_Å": 0.5, "at_the_start": {"neighbours": {"C": {"count": 1, "shortest_Å": 2.13, "mean_Å": 2.13}, "Mo": {"count": 9, "shortest_Å": 2.34, "mean_Å": 2.69}}, "charge_e": 1.72, "volume_Å³": 6.1, "moment_μB": 0.0}, "host_atoms_displaced_over_1_Å_at_the_start": {}, "rise_in_the_cell's_pressure_on_insertion_GPa": 2.62, "estimated_change_at_a_relaxed_volume_eV": {"solution_energy": -0.1, "barrier": 0.03}, "at_the_top": {"neighbours": {"C": {"count": 1, "shortest_Å": 2.13, "mean_Å": 2.13}, "Mo": {"count": 8, "shortest_Å": 2.36, "mean_Å": 2.65}}, "charge_e": 1.5, "volume_Å³": 7.1, "moment_μB": 0.0, "atoms_near": "C 1.76 0.21 1.19; Mo -1.99 1.07 0.71; Mo -0.20 -1.13 -2.17; Mo 2.07 -1.40 -0.19; Mo 1.31 1.49 -1.66; Mo 0.46 -0.90 2.41; Mo 0.87 2.16 1.40; Mo -1.21 -2.57 0.76; Mo -2.61 -0.92 -1.19; C 1.00 -2.63 1.19; Mo -1.43 1.55 -2.62; Mo -0.33 3.36 -0.69; C -1.36 -2.89 -1.38; C -1.42 2.99 1.13; C 1.54 0.01 -3.16; C 1.50 -2.48 -1.99; C -3.11 1.25 -1.29"}, "moving_most_across_the_top": "C, 5.6 Å from the guest", "at_the_end": {"neighbours": {"C": {"count": 1, "shortest_Å": 1.97, "mean_Å": 1.97}, "Mo": {"count": 11, "shortest_Å": 2.42, "mean_Å": 2.8}}, "charge_e": 1.72, "volume_Å³": 6.2, "moment_μB": 0.0}, "jump_Å": 3.11, "neighbours_left_behind": 6, "other_atoms_that_moved_over_1_Å": ["Mo 1.0"], "band": [[0.0, 0.0], [0.5, 0.58], [0.7, 0.97], [0.8, 0.88], [1.2, 0.64], [2.0, 0.25], [1.6, -0.43], [1.9, -0.33], [2.6, 0.37], [3.0, 0.1], [3.1, -0.35]], "band's_warnings": ["neb_end_point"], "other_bands'_tops_eV": ["1.02", "1.40 (unfinished)", "1.40 (unfinished)", "1.41 (unfinished)", "2.08 (unfinished)"], "moved_with_spin": false, "rise_in_the_cell's_pressure_from_start_to_top_GPa": -0.48}, "notes_on_the_results": {"doubts": ["The motion across the top is chiefly that of other atoms, so the barrier of the hopping atom's own step may differ."]}}], "run_times": ["a search for paths on the learned potential PET-MAD-S 1.6 (109 atoms): 4,454 s on 16 vCPUs (AMD EPYC).", "r²SCAN relaxations and elastic bands in our DFT code, for a guest in a void, 16 runs (109 atoms): 24 to 142 s each on one H200.", "searches for saddles and their ends with a learned potential, and not DFT, 7 runs (109 atoms): 37 to 223 s each on one shared H100.", "a search for paths on the learned potential PET-MAD-S 1.6, 3 runs (109 atoms): 1,161 to 2,456 s each on 4 vCPUs (AMD EPYC, Intel Xeon).", "searches for lower electronic states, and single points in r²SCAN, PBEsol and RPBE, in our DFT code, 5 runs (108 to 109 atoms): 27 to 90 s each on one H200.", "r²SCAN relaxations and elastic bands in our DFT code, for a guest in a void, 3 runs (109 atoms): 32 to 38 s each on one H100.", "searches for lower electronic states, and single points in r²SCAN, PBEsol and RPBE, in our DFT code, 4 runs (108 to 109 atoms): 29 to 75 s each on one H100.", "r²SCAN relaxation of an element's crystal in our DFT code (1 atoms): 6 s on 8 vCPUs (AMD EPYC).", "PBEsol relaxation of an element's crystal in our DFT code (1 atoms): 5 s on 8 vCPUs (AMD EPYC).", "RPBE relaxation of an element's crystal in our DFT code (1 atoms): 6 s on 8 vCPUs (AMD EPYC)."]}